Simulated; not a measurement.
{"formula": "VBrF", "space_group": "C2/m", "property": "Bader charges", "method": {"name": "r²SCAN+U+rVV10 (U = 1 eV on V), with Bader's analysis of the density", "program": "our DFT code", "known_error": "In our tests on over 100 crystals, our DFT code's and VASP's mean charges of an element differed by 0.01 e in the median, and by about 0.3 e at most, in perchlorates, where our DFT code's match a calculation with all the electrons."}, "notes": ["Sites are numbered by element in the order of the structure's list, and are given only where an element's atoms differ by 0.05 e or more.", "A Bader charge is not an oxidation state: in a salt it's usually smaller, and in an alloy it also counts how the atoms share the space.", "Our own script averages the atoms' charges, and gives any maximum of the density on a bond between two like atoms of a non-metal or metalloid to those atoms.", "The remaining notes are on the crystal's structure and ground state.", "In our tests on five chlorides and bromides, the gap in r²SCAN with a U was up to 1.5 eV too narrow. We have tested no fluoride, whose gap may be several eV too narrow.", "r²SCAN+U+rVV10 can choose the wrong magnetic order, or give one to a crystal that really has none."], "caution": "The crystal's structure or ground state is in some doubt; see the notes after the results.", "structure": {"cell": {"a": 11.802, "b": 3.463, "c": 5.789, "beta": 100.6}, "sites": [["V", "2a", 0, 0, 0], ["V", "2d", 0, 0.5, 0.5], ["Br", "4i", 0.1498, 0, 0.7129], ["F", "4i", 0.4324, 0, 0.8068]], "relaxed_in": "r²SCAN+U+rVV10 (U = 1 eV on V)", "starting_structure": "a calculated one from the Alexandria database"}, "values": {"mean_charges_e": {"V": 1.48, "Br": -0.66, "F": -0.82}, "charges_of_unlike_sites_e": {"V1": 1.53, "V2": 1.43}, "mean_basin_volumes_Å3": {"V": 11.6, "Br": 32.9, "F": 13.7}}, "ground_state": {"method": "r²SCAN+U+rVV10", "program": "our DFT code", "energy_above_hull_meV_per_atom": 82, "magnetic_order": "antiferromagnetic"}, "notes_on_the_results": {"notes": ["The remaining notes are on the crystal's structure and ground state.", "In its magnetic order, a distortion shifts atoms by up to 0.03 Å, which is averaged out in the structure that is given."]}, "run_times": {"this_property": ["Our DFT code, r²SCAN+U+rVV10 single point with Bader charges (24 atoms, 96 k-points, spin-polarised): 48 s on 16 vCPUs (AMD EPYC)."]}}